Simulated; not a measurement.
{"formula": "K3Pu2Cl8", "space_group": "Cmmm", "property": "band gap", "method": {"name": "HSE06, without phonons or spin–orbit coupling", "program": "dft"}, "notes": ["HSE06 exaggerates a metal's splitting of the spins, and can make a half-metal of one that really has no such gap, or no moments.", "The calculation keeps the crystal's symmetry, so it could miss a gap that needs orbitals or charges to order, or atoms to pair.", "The remaining notes are on the crystal's structure and ground state.", "A partly filled 5f shell has several states in r²SCAN, and a calculation can end in one that is up to 0.1 eV per atom above the lowest, with another gap and another ranking of the magnetic orders. In our tests, r²SCAN's volumes for metals with moments on plutonium ran from 6% too small to 10% too large. In our tests, r²SCAN put plutonium's dihalides, Pu₂Cl₅ and Pu₂Br₅ 50 to 150 meV per atom below mixtures of the metal and the trihalide. That is doubtful, since a study of the phase diagram of Pu and PuCl₃ found no lower chloride (Los Alamos report LADC-5728).", "The ground state's moments on plutonium are the spins alone, without the orbital moments that spin–orbit coupling brings. The real moments on plutonium, and their order, may be quite different, and in many such metals they vanish.", "DFT can miss strong correlation in the 5f bands of plutonium, so the real states at the Fermi level may be quite different.", "Without a U, r²SCAN+rVV10 can turn an insulating oxide or halide with moments into a metal.", "r²SCAN+rVV10 can give a metal moments that are too large, or that the real one lacks, and can choose the wrong order."], "caution": "Some of these results are doubtful; see the notes after them.", "values": {"band_gap_eV": 0.0, "gap_of_one_spin_eV": 5.79}, "structure": {"cell": {"a": 9.719, "b": 14.663, "c": 4.913}, "sites": [["K", "2a", 0, 0, 0], ["K", "4h", 0.2741, 0, 0.5], ["Pu", "4i", 0, 0.2545, 0], ["Cl", "4j", 0, 0.1297, 0.5], ["Cl", "4j", 0, 0.3571, 0.5], ["Cl", "8p", 0.2474, 0.1356, 0]], "relaxed_in": "r²SCAN+rVV10", "starting_structure": "a calculated one from the Alexandria database"}, "ground_state": {"method": "r²SCAN+rVV10", "program": "dft", "energy_above_hull_meV_per_atom": 45, "band_gap_eV": 0.0, "band_gap_with_spin_orbit_eV": 0.0, "magnetic_order": "ferromagnetic", "kind_of_order_is_decided_in_this_method": false}, "notes_on_the_results": {"notes": ["The bands touch, cross or nearly do, so any gap is under 0.05 eV.", "The band edges aren't followed once the gap has closed, so how far the bands overlap or have crossed is unknown.", "It is a half-metal in HSE06: the minority spin has a gap of 5.79 eV, with the Fermi level about 3.9 eV above the gap's lower edge.", "In r²SCAN+rVV10 it is a half-metal too.", "The remaining notes are on the crystal's structure and ground state.", "The crystal's relaxation moved far from the starting structure.", "The crystal's relaxation began in space group C2/m with 13 atoms in the primitive cell, and ended within 0.03 Å of the higher symmetry of space group Cmmm.", "The magnetic order is undecided, since the lowest states are too close to rank with confidence."], "on_the_method": {"known_error": "In our tests HSE06 and r²SCAN disagreed on which magnets are half-metals, as on Co₂MnSi and Co₂FeSi, and we have no test of one spin's gap against measurement."}}, "run_times": {"this_property": ["HSE06 single point with band energies (13 atoms, 54 k-points, bands at 7 k-points, spin-polarised): 8.4 min on 16 vCPUs (Intel Xeon).", "HSE06 single point with band energies (13 atoms, 54 k-points, bands at 7 k-points, spin-polarised): 3.3 min on 32 vCPUs (Intel Xeon).", "PBEsol+U single point, 4 runs (13 atoms, 9 k-points, spin-polarised): 11 to 31 s each on 4 vCPUs (Intel Xeon), summing to 74 s.", "PBEsol+U search for the lowest filling of the orbitals (13 atoms, 9 k-points, spin-polarised, light settings): 50 s on 4 vCPUs (Intel Xeon).", "Together these used 4.2 vCPU-hours."]}}